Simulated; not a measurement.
{"formula": "CeYH2Cl4", "space_group": "P-6m2", "property": "Bader charges", "method": {"name": "r²SCAN+rVV10, with Bader's analysis of the density", "program": "our DFT code", "known_error": "In our tests on over 100 crystals, our DFT code's and VASP's mean charges of an element differed by 0.01 e in the median, and by about 0.3 e at most, in perchlorates, where our DFT code's match a calculation with all the electrons."}, "notes": ["Sites are numbered by element in the order of the structure's list, and are given only where an element's atoms differ by 0.05 e or more.", "A Bader charge is not an oxidation state: in a salt it's usually smaller, and in an alloy it also counts how the atoms share the space.", "Our own script averages the atoms' charges, and gives any maximum of the density on a bond between two like atoms of a non-metal or metalloid to those atoms.", "The remaining notes are on the crystal's structure and ground state.", "r²SCAN leaves the 4f electron of trivalent Ce at the Fermi level, which can make an insulator a metal. A partly filled 4f shell has several states in r²SCAN, and a calculation can end in one that is up to 0.1 eV per atom above the lowest.", "r²SCAN+rVV10 can choose the wrong magnetic order, or give one to a crystal that really has none."], "caution": "The crystal's structure or ground state is in some doubt; see the notes after the results.", "values": {"mean_charges_e": {"Ce": 1.94, "Y": 2.1, "H": -0.6, "Cl": -0.71}, "charges_of_unlike_sites_e": {"H1": -0.57, "H2": -0.63}, "mean_basin_volumes_Å3": {"Ce": 18.1, "Y": 13.8, "H": 7.5, "Cl": 29.6}}, "structure": {"cell": {"a": 3.848, "c": 12.921}, "sites": [["Ce", "1a", 0, 0, 0], ["Y", "1b", 0, 0, 0.5], ["H", "1c", "1/3", "2/3", 0], ["H", "1f", "2/3", "1/3", 0.5], ["Cl", "2h", "1/3", "2/3", 0.3673], ["Cl", "2i", "2/3", "1/3", 0.1407]], "relaxed_in": "r²SCAN+rVV10", "starting_structure": "a calculated one from the Open Quantum Materials Database"}, "ground_state": {"method": "r²SCAN+rVV10", "program": "our DFT code", "energy_above_hull_meV_per_atom": 22, "magnetic_order": "antiferromagnetic", "kind_of_order_is_decided_in_this_method": false}, "notes_on_the_results": {"notes": ["The remaining notes are on the crystal's structure and ground state.", "The magnetic order is undecided, since the states that were compared may fill their orbitals differently.", "Beside the open 4f shell of trivalent Ce, the gap in r²SCAN+rVV10 usually opens at the 4f levels, and one of this size was typically a third of HSE06's in our tests."]}, "run_times": {"this_property": ["Our DFT code, r²SCAN+rVV10 single point with Bader charges (32 atoms, 64 k-points, spin-polarised): 5.5 min on 16 vCPUs (Intel Xeon)."]}}